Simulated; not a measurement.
{"formula": "Tl3SbS3", "space_group": "R3m", "property": "point defect", "of": {"defect": "N on S's site"}, "method": {"name": "r²SCAN+rVV10 supercell at one k-point, searched from several starting structures in PBEsol, corrected for its size, and set against HSE06's band edges", "program": "VASP 6.6.1, with our DFT code for the band edges and the permittivity, and pydefect 0.10.1 for the correction", "known_error": "Twenty-four acceptors' levels were 0.26 eV from measured ones on average, and mostly too deep; formation energies were 0.5 eV off for Schottky and Frenkel pairs, nearly all in halides, and a like calculation of neutral oxygen vacancies was 0.8 eV off."}, "notes": ["Charges from +3 to −3 were calculated, in a supercell of 56 atoms whose images lie 12.1 Å apart. There, at one mean-value k-point, away from Γ, VASP relaxed 23 defect structures with PBEsol, and then, with r²SCAN+rVV10, the best at each charge that the defect held. A relaxation stops, often at its first step in the second functional, once it is predicted to gain under 4 meV more in the first or 8 meV in the second, and that gain is counted. One that runs out of steps may have up to 50 meV left. The size correction (after Kumagai and Oba) uses a static permittivity of 18 to 24 by axis.", "N₂ is taken as no richer than at 1000 K and 1 bar, and all else is at 0 K.", "Only the nearest neighbours are listed, so longer bonds may be left out.", "The remaining notes are on the crystal's structure and ground state.", "The gap in r²SCAN+rVV10 is typically 20 to 30% too narrow, by our tests.", "With spin–orbit coupling a gap in r²SCAN+rVV10 is usually too narrow, so it needn't be nearer the real one than the gap without."], "caution": "Some of these results are doubtful; see the notes after them.", "values": {"host_band_gap_eV": 1.93, "stable_charges": [2, 1, -1], "further_charges_may_be_stable": true, "transition_levels": [{"charges": "+2/+1", "above_valence_band_eV": 0.48, "below_conduction_band_eV": 1.45}, {"charges": "+1/-1", "above_valence_band_eV": 0.74, "below_conduction_band_eV": 1.19}], "formation_energy_with_fermi_level_at_valence_band_top_eV": {"+2": 2.27, "+1": 2.75, "-1": 4.22}, "formation_energy_with_fermi_level_in_mid_gap_eV": 3.25, "growth_for_these_energies": {"favours_the_defect": "most", "chemical_potentials_from_elements_at_0_K_eV": {"N": -1.03, "S": -0.74}, "in_equilibrium_with": ["N₂ gas at 1000 K and 1 bar", "elemental Sb", "solid Tl₂S from the Materials Project"]}, "unpaired_electrons": {"+2": 1, "+1": 0, "-1": 0}}, "structure": {"cell": {"a": 9.525, "c": 7.39}, "sites": [["Tl", "9b", 0.128, 0.872, 0], ["Sb", "3a", 0, 0, 0.5694], ["S", "9b", 0.13, 0.87, 0.411]], "relaxed_in": "r²SCAN+rVV10", "starting_structure": "a calculated one from the Materials Project"}, "ground_state": {"method": "r²SCAN+rVV10", "program": "our DFT code", "energy_above_hull_meV_per_atom": 0, "magnetic_order": "none"}, "notes_on_the_results": {"notes": ["Aligned by the mean electrostatic potential, HSE06's valence-band top lies 0.17 eV below r²SCAN+rVV10's, and its conduction-band bottom 0.18 eV above r²SCAN+rVV10's, whose gap is 1.58 eV with the supercell's settings. These values leave out spin–orbit coupling, which narrows the ground state's gap by 0.32 eV. Unless it is said below, a deep level stays put while those edges move, so its depth changes by that edge's shift.", "The level (+1/−1) takes more than one electron at once, but there the charge 0 lies 0.08 eV higher with its hole self-trapped (and its self-interaction taken out), so near that a negative U isn't shown.", "At a charge of −1, it has 1 Sb at 1.99 Å, where S had 1 Sb at 2.44 Å, and lies 0.6 Å off the site. At a charge of +1, it has 1 S at 1.75 Å and 1 Sb at 2.09 Å, where S had 1 Sb at 2.44 Å, and lies 1.4 Å off the site, and one S atom has moved 0.9 Å towards the defect's site. At a charge of +2, with one unpaired electron and 83% of the atoms' spin on one N and one S, it has 1 S at 1.64 Å and 1 Sb at 2.13 Å, where S had 1 Sb at 2.44 Å, and lies 1.2 Å off the site, and 2 S atoms have moved 0.9 to 1.2 Å off their sites.", "The following capture's numbers are only for information, and aren't settled, since one of its two states is never stable. At a charge of 0 the defect can capture an electron from the conduction-band bottom, which frees 1.27 eV. The atoms then move, by 5.2 amu^½ Å in mass-weighted distance, and give 0.27 eV to phonons, so the emission peaks at 1.00 eV. Of that relaxation, 0.11 eV is the correction for the cell's size, mostly for the ions' polarisation beyond it. The motion and its forces are only those within the cell. By the forces that set off that motion, the phonons' mean energy is 27 meV, and so the Huang–Rhys factor is 10. That makes the band 0.20 eV wide at half its height in the cold, and 0.29 eV at 300 K. The two states' parabolas cross 0.92 eV up, which is the classical barrier to capture without light. Any error in HSE06's gap passes into these energies. This capture is at the level (0/−1), 0.66 eV above the valence-band top and 1.27 eV below the conduction-band bottom. That isn't among the levels above, since the state at a charge of 0 misses being stable by 0.08 eV where it comes nearest. In that state the hole traps itself. 37% of its orbital is on one N, with 13% on one Tl, 12% on one Sb and 16% in all on two S nearby. The N's bond to Sb, of 1.99 Å, hardly changes, and its 3 bonds to Tl, of 2.53 to 2.57 Å, change by between −0.07 and +0.15 Å.", "At a charge of +3 at least one starting structure didn't settle, or rearranged the whole cell, and is left out.", "With the Fermi level at the valence-band top, the formation energy is 3.56 eV at a charge of 0. By these runs that charge is never stable."]}, "run_times": {"this_property": ["Our DFT code, r²SCAN single point, 2 runs (7 atoms): 7 s (54 k-points) and 9 s (6×6×6 k-mesh) on 4 vCPUs (AMD EPYC).", "Our DFT code, r²SCAN single point with band energies, 3 runs (7 atoms, 54 k-points): from 7 s (bands at 12 k-points) to 13 s (bands at 62 k-points) on 4 vCPUs (AMD EPYC), summing to 32 s.", "Our DFT code, HSE06 single point with band energies (7 atoms, 54 k-points, bands at 2 k-points): 30 s on 16 vCPUs (AMD EPYC).", "Our DFT code, r²SCAN single point with band energies (7 atoms, 100 k-points, bands at 4 k-points): 7 s on 4 vCPUs (AMD EPYC).", "Our DFT code, r²SCAN DFPT Γ-point phonons, permittivity and Born charges with their ground state (7 atoms, 100 k-points, further k-points of its own for the field's response): 26 s on 16 vCPUs (AMD EPYC).", "pydefect, finite-size charge corrections, 42 runs: 2 to 3 s each on 4 vCPUs (AMD EPYC), summing to 96 s.", "Its runs, timed or not, include those on the perfect crystal, and any on an element, but not those behind its hull of competing phases."]}}